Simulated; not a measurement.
{"formula": "ReFeP", "space_group": "Pnma", "property": "surface energy and work function", "of": {"face": "(0 0 1)", "termination": "Re, with P at 0.28 Å beneath it as cut"}, "method": {"name": "r²SCAN on a slab", "program": "dft", "known_error": "In our r²SCAN tests, work functions were 0.2 eV too low on average and up to 0.7 (37 faces of 16 crystals), and five elements' mean surface energies within 21% of measurement; compounds' are untested."}, "notes": ["The slab has no spin, so any moment that Fe would take up at the face is left out.", "The surface stress is rough: in our test on one face of a metal, it went from 0.8 to 1.9 N/m with the mesh and the thickness.", "The cut breaks 28.0 Re–Fe (2.70 to 2.74 Å), 18.7 Re–P (2.60 Å), 9.3 Fe–P (2.15 Å) and 9.3 Re–Re (3.06 Å) bonds per nm², for the two new faces together.", "The slab is bare and stoichiometric. A learned potential (PET-OMat) chose its cut and starting positions, from which r²SCAN relaxed it. A reconstruction may have been missed, and no other thickness was tried.", "The values leave out spin–orbit coupling.", "The remaining notes are on the crystal's structure and ground state.", "r²SCAN puts the magnetic metals Cr, Fe and Co too low in energy beside many of their compounds, so one that has been made can seem unstable, most of all where that element is among its competing phases."], "values": {"surface_energy_J_per_m2": 2.94, "work_function_eV": 4.52, "tensile_surface_stress_averaged_over_directions_N_per_m": 2.2, "outer_atoms_move_out_from_slab_middle_A": {"Re": -0.21}}, "structure": {"cell": {"a": 5.712, "b": 3.745, "c": 6.518}, "sites": [["Re", "4c", 0.0325, 0.25, 0.1648], ["Fe", "4c", 0.1389, 0.25, 0.568], ["P", "4c", 0.2666, 0.25, 0.8787]], "relaxed_in": "r²SCAN", "starting_structure": "a calculated one from the Materials Cloud three-dimensional crystals database, as copied in the data set Massive Atomic Diversity", "slab": {"atoms": 24, "thickness_A": 13.0, "surface_cell": {"a": 3.75, "b": 5.71, "gamma": 90.0}}}, "ground_state": {"method": "r²SCAN", "program": "dft", "energy_above_hull_meV_per_atom": 51, "magnetic_order": "none"}, "run_times": {"this_property": ["The learned potential PET-OMat, first guess at the structure, which DFT may not use (12 atoms): 16 s on 4 vCPUs (AMD EPYC).", "The learned potential PET-OMat, screening and relaxations of candidate slabs, 3 runs (at most 112 atoms): from 45 s (1 face) to 4.8 min (13 faces) on 16 vCPUs (AMD EPYC), summing to 6.4 min.", "r²SCAN relaxation in a fixed cell, 3 runs (cell with vacuum, 6 steps): from 28 s (24 atoms, 70 k-points) to 78 s (60 atoms, 24 k-points) on 16 vCPUs, summing to 2.4 min.", "r²SCAN single point, 6 runs: from 10 s (12 atoms, 1,500 k-points) to 93 s (60 atoms, 54 k-points, cell with vacuum) on 16 vCPUs, summing to 3.2 min.", "Together these used 3.2 vCPU-hours.", "These runs were for 3 cuts of its faces together."]}}